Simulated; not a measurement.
{"formula": "CrAsO4", "space_group": "Cmmm", "property": "magnetic ordering temperature, exchange couplings and magnons", "method": {"name": "r²SCAN+U (U = 1 eV on Cr) fit to collinear orders' energies, with a classical Monte Carlo", "program": "The DFT code and UppASD 6.0.2", "known_error": "On oxides and fluorides with a U it was mostly too low, and came within a quarter of the measured ordering temperature for 7 of 9 in our first test but only 1 of 11 in a second, where it gave 0.1 to 2 times the measured one, and it was far too high for a ferromagnetic iodide."}, "notes": ["The couplings are from the energies of collinear orders, with the relaxed crystal held. 20 runs were made, in cells of up to 24 atoms. The k-meshes have 42 to 96 points.", "The Curie–Weiss temperature is much rougher than an ordering temperature, and can have the wrong sign where couplings compete.", "A coupling's neighbours are the number of such pairs that an atom of its first site has, on average.", "With the same couplings, quantum spins S would have mean-field and Curie–Weiss temperatures (S + 1)/S times as large as these classical ones.", "With a U the couplings and magnons may still be too strong. Classical spins order too low, which can hide that in the temperature.", "The remaining notes are on the crystal's structure and ground state.", "In our tests on oxides, the gap in r²SCAN with a U missed measured ones by 0.5 eV on average, and was about as often too wide as too narrow.", "r²SCAN+U can choose the wrong magnetic order, or give one to a crystal that really has none."], "caution": "Some of these results are doubtful; see the notes after them.", "structure": {"cell": {"a": 6.166, "b": 6.41, "c": 2.89}, "sites": [["Cr", "2a", 0, 0, 0], ["As", "2c", 0.5, 0, 0.5], ["O", "4h", 0.21, 0, 0.5], ["O", "4i", 0, 0.3134, 0]], "relaxed_in": "r²SCAN+U (U = 1 eV on Cr)", "starting_structure": "a calculated one from the Alexandria database"}, "values": {"neel_temperature_K": 50, "mean_field_temperature_K": 165, "curie_weiss_temperature_K": -194, "model_keeps_the_order": true, "magnon_bandwidth_meV": 28, "fastest_magnon_speed_km_per_s": 12, "mean_spins_with_what_they_induce_μB": {"Cr": 3.0}, "chief_couplings": [{"pair": "Cr–Cr", "distance_Å": 2.89, "neighbours": 2, "spins": "opposed", "J_meV": -20.7}, {"pair": "Cr–Cr", "distance_Å": 5.3, "neighbours": 8, "spins": "opposed", "J_meV": -0.5}, {"pair": "Cr–Cr", "distance_Å": 5.78, "neighbours": 2, "spins": "parallel", "J_meV": -1.0}, {"pair": "Cr–Cr", "distance_Å": 6.17, "neighbours": 2, "spins": "parallel", "J_meV": -0.32}, {"pair": "Cr–Cr", "distance_Å": 6.41, "neighbours": 2, "spins": "parallel", "J_meV": -0.6}, {"pair": "Cr–Cr", "distance_Å": 6.81, "neighbours": 4, "spins": "opposed", "J_meV": -0.15}]}, "ground_state": {"method": "r²SCAN+U", "program": "dft", "energy_above_hull_meV_per_atom": 22, "magnetic_order": "antiferromagnetic"}, "notes_on_the_results": {"notes": ["They are fitted to E = −Σ J e·e over pairs of unit vectors, so a positive J favours parallel spins. There are 7 couplings, out to 6.8 Å, which take in those of longer bonds. Of the couplings, 1 is too small to tell from none, and taken as none. The fit misses the energies by 0.17 meV per spin, where those energies span 46 meV per spin.", "All of one atom's couplings add up to: Cr +42.6 meV. In such a sum each counts as positive where it favours this order. In the model, parallel spins lie 46 meV per spin above this order, with the structure held.", "This order isn't quite stable in the model, but cooling it in UppASD finds nothing that is lower by a thousandth of its energy.", "In one direction its order has next to no stiffness, since its layers or chains are hardly coupled or since couplings cancel, and a lone layer or chain of such spins never quite orders. So the Monte Carlo's figure is only an estimate: the temperature at which the order spreads across the finite sample that was simulated, or across one of its layers. Whether and where the real crystal orders would depend on its anisotropy and on quantum fluctuations, which are left out.", "The magnons are from linear spin-wave theory without anisotropy. The long waves' speed in the slowest direction couldn't be settled.", "The remaining notes are on the crystal's structure and ground state.", "The crystal lies 22 meV per atom above another structure of this formula, one from our own calculations in space group Pbcn."]}, "run_times": {"this_property": ["r²SCAN+U single point, 20 runs (spin-polarised): from 8 s (12 atoms, 96 k-points) to 19 s (24 atoms, 48 k-points) on 4 vCPUs (AMD EPYC), summing to 4.2 min.", "UppASD, classical Heisenberg Monte Carlo temperature scan with the model's ground state and spin waves (2 spins and 20 couplings per cell, supercells of some thousands of spins): 23 s on 16 vCPUs (Intel Xeon).", "Together these used 23 vCPU-minutes."]}}